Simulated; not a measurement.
{"formula": "C11H16O8", "space_group": "P2_1", "property": "relaxed structure and formation energy", "method": {"name": "r²SCAN+rVV10", "program": "dft", "known_error": "On molecular and organic crystals with hydrogen in our tests, none with a Hubbard U, it put 14 formation energies 0.1 eV per atom below their measured enthalpies, and made volumes 5% too small, on average. Its competing phases and elements may have used any of our builds. Put on one zero, their energies agreed within 0.13 meV per atom in nine of ten, but about one magnetic run in fifty ended in another state."}, "notes": ["The hull is built from a list of measured and predicted phases of these elements, in the same method. Most of those were relaxed by a learned potential and then loosely by DFT, which in a few left the potential's cell as it was.", "The formation energy leaves out zero-point energy, which matters with so much hydrogen.", "The cohesive energy is relative to free atoms, and not to free molecules.", "An organic compound can lie far above the hull and still keep, since its bonds change only over high barriers.", "The groups are judged by their atoms' distances, and leave out bonds to metals.", "A label such as C1 counts that element's sites, in the structure's order.", "The formation energy is relative to graphite, H₂ molecules and O₂ molecules.", "Our list of phases has no other structure of this formula, so none was compared.", "In a crystal of molecules, the gap in r²SCAN+rVV10 was typically 35 to 45% narrower than by G₀W₀ in our tests."], "structure": {"cell": {"a": 5.725, "b": 6.765, "c": 14.89, "beta": 97.76}, "sites": [["C", "2a", 0.0219, 0, 0.4859], ["C", "2a", 0.0584, 0.7345, 0.7853], ["C", "2a", 0.0575, 0.5349, 0.153], ["C", "2a", 0.147, 0.7394, 0.1803], ["C", "2a", 0.1459, 0.0281, 0.5676], ["C", "2a", 0.1744, 0.0475, 0.9102], ["C", "2a", 0.1758, 0.1298, 0.3452], ["C", "2a", 0.186, 0.9708, 0.4177], ["C", "2a", 0.297, 0.8477, 0.9241], ["C", "2a", 0.3075, 0.7346, 0.8368], ["C", "2a", 0.3956, 0.024, 0.5572], ["H", "2a", 0.0283, 0.8044, 0.2245], ["H", "2a", 0.0634, 0.1616, 0.1734], ["H", "2a", 0.0839, 0.0479, 0.6325], ["H", "2a", 0.138, 0.8306, 0.1194], ["H", "2a", 0.1677, 0.4978, 0.5314], ["H", "2a", 0.1683, 0.8236, 0.3872], ["H", "2a", 0.1892, 0.4566, 0.1193], ["H", "2a", 0.197, 0.7568, 0.9666], ["H", "2a", 0.2232, 0.2722, 0.3769], ["H", "2a", 0.2556, 0.2123, 0.0163], ["H", "2a", 0.2934, 0.1482, 0.8803], ["H", "2a", 0.3035, 0.0933, 0.299], ["H", "2a", 0.4018, 0.6657, 0.2781], ["H", "2a", 0.4254, 0.8085, 0.7948], ["H", "2a", 0.4396, 0.4666, 0.8112], ["H", "2a", 0.4731, 0.4439, 0.9731], ["O", "2a", 0.018, 0.4311, 0.2337], ["O", "2a", 0.0562, 0.6358, 0.703], ["O", "2a", 0.1293, 0.1176, 0.9957], ["O", "2a", 0.3869, 0.5403, 0.861], ["O", "2a", 0.3859, 0.7448, 0.2228], ["O", "2a", 0.4176, 0.983, 0.4693], ["O", "2a", 0.4299, 0.5511, 0.3878], ["O", "2a", 0.4695, 0.3787, 0.0317]], "relaxed_in": "r²SCAN+rVV10", "before_relaxation": {"source": "a measured one from the Crystallography Open Database", "space_group": "P2_1", "cell": {"a": 5.794, "b": 6.936, "c": 15.049, "beta": 97.89}, "sites": [["C", "2a", 0.0229, 0, 0.483], ["C", "2a", 0.0531, 0.7255, 0.7866], ["C", "2a", 0.0559, 0.5217, 0.152], ["C", "2a", 0.1423, 0.7214, 0.1795], ["C", "2a", 0.1434, 0.0246, 0.5641], ["C", "2a", 0.1762, 0.0325, 0.9094], ["C", "2a", 0.1798, 0.1244, 0.344], ["C", "2a", 0.1862, 0.9696, 0.4157], ["C", "2a", 0.2907, 0.8345, 0.9241], ["C", "2a", 0.2996, 0.725, 0.8371], ["C", "2a", 0.3918, 0.0188, 0.5552], ["H", "2a", 0.0424, 0.7752, 0.2217], ["H", "2a", 0.0552, 0.1606, 0.1765], ["H", "2a", 0.0794, 0.0426, 0.6183], ["H", "2a", 0.1248, 0.8049, 0.1256], ["H", "2a", 0.1422, 0.5017, 0.5301], ["H", "2a", 0.1609, 0.8395, 0.3874], ["H", "2a", 0.1738, 0.4534, 0.1208], ["H", "2a", 0.2015, 0.7564, 0.9637], ["H", "2a", 0.2191, 0.2513, 0.3721], ["H", "2a", 0.241, 0.1822, 0.0105], ["H", "2a", 0.2836, 0.1222, 0.883], ["H", "2a", 0.2947, 0.0948, 0.303], ["H", "2a", 0.393, 0.6542, 0.269], ["H", "2a", 0.4094, 0.7892, 0.8006], ["H", "2a", 0.415, 0.4702, 0.8167], ["H", "2a", 0.475, 0.4272, 0.979], ["O", "2a", 0.0209, 0.4181, 0.2322], ["O", "2a", 0.0501, 0.6289, 0.7048], ["O", "2a", 0.1333, 0.1038, 0.9944], ["O", "2a", 0.3773, 0.5344, 0.8611], ["O", "2a", 0.3805, 0.7288, 0.221], ["O", "2a", 0.4146, 0.98, 0.4682], ["O", "2a", 0.4382, 0.5419, 0.3898], ["O", "2a", 0.4759, 0.3604, 0.0318]]}}, "values": {"formation_energy_eV_per_atom": -0.489, "energy_above_hull_meV_per_atom": 243, "cohesive_energy_eV_per_atom": 4.63, "band_gap_eV": 2.94, "gap_is_direct": true, "least_direct_gap_eV": 2.94, "density_g_per_cm3": 1.61, "volume_Å3_per_atom": 8.16, "magnetic_order": "none", "covalent_groups_of_non_metals_per_formula_unit": {"C11H16O8": 1}, "dimensions_of_bonding": 0, "is_polar": true, "nearest_neighbours_Å": {"H–O": 0.97, "C–H": 1.08, "C–O": 1.22}, "neighbours": {"C1 and C5": "1 H at 1.08 Å and 2 C at 1.34 to 1.49 Å (C–C–C 108 to 109°)", "C2": "1 H at 1.11 Å, 2 O at 1.39 and 1.42 Å and 1 C at 1.53 Å", "C3, C6, C8, C9 and C10": "1 H at 1.09 to 1.10 Å, 1 O at 1.42 to 1.44 Å and 2 C at 1.49 to 1.53 Å", "C4 and C7": "2 H at 1.09 to 1.10 Å (108 to 109° apart), 1 O at 1.42 to 1.43 Å and 1 C at 1.51 to 1.52 Å (O–C–C 109 to 114°)", "C11": "2 O at 1.22 and 1.36 Å and 1 C at 1.46 Å", "H1, H2, H3, H4, H5, H6, H7, H8, H9, H11, H12 and H14": "1 C at 1.08 to 1.11 Å", "H10": "1 O at 0.98 Å, facing 1 O at 1.66 Å (O–H···O 170°)", "H13, H15 and H16": "1 O at 0.97 to 0.98 Å, facing 1 O at 1.80 to 1.91 Å (O–H···O 146 to 172°)", "O1, O2 and O6": "2 C at 1.36 to 1.44 Å (109 to 112° apart)", "O3, O4, O5 and O8": "1 H at 0.97 to 0.98 Å and 1 C at 1.42 to 1.43 Å", "O7": "1 C at 1.22 Å"}, "lowest_mixture_of_other_formulas": [{"formula": "H2O", "space_group": "R-3", "share_of_atoms": 0.686, "formation_energy_eV_per_atom": -1.067, "structure_is_from": "the Materials Project"}, {"formula": "C", "share_of_atoms": 0.314}], "energy_above_that_mixture_meV_per_atom": 243}, "measured": ["Measured at 173 K: a = 5.794 Å, b = 6.936 Å, c = 15.049 Å and β = 97.89° (Benn et al., Acta Crystallographica E, 2010; COD 2227450). The relaxed volume is 4.6% smaller. In the measured cell, the relaxed fractional coordinates put every atom but H within 0.08 Å of its measured place, and every H within 0.22 Å. A measured place of H is often rough, above all where it was found with X-rays, which hardly see H and put it too near the atom that it is bonded to."], "notes_on_the_results": {"notes": ["DFT reaches this structure both by itself and after a learned potential has taken the relaxation's first steps. No distortion of lower symmetry was looked for, except any that an order of spins or orbitals brings, so the crystal may be unstable against one.", "The strongest bonds, judged by their lengths, form separate C₁₁H₁₆O₈ groups, and the shortest contact between those is H–O at 1.66 Å. Between atoms other than H it is O–O at 2.63 Å.", "No moments survive from a start with parallel spins.", "The band gap is direct, at the zone-boundary point k = (0, 0, 0.5). The valence bands are as high at Γ, to within 0.01 eV. The conduction bands are as low at a point near k = (0.01, 0.21, 0.1), to within 0.01 eV. Here k is in the reciprocal axes of the conventional cell."]}, "run_times": {"relaxation_and_ground_state": ["The learned potential PET-MAD, first guess at the structure, which DFT may not use (70 atoms): 65 s on 4 vCPUs (AMD EPYC).", "r²SCAN+rVV10 single point, 2 runs (70 atoms, 16 k-points, spin-polarised): 16 to 19 s each on 16 vCPUs (AMD EPYC).", "r²SCAN+rVV10 relaxation, 4 runs (70 atoms): from 16 s (12 k-points, 5 steps) to 37 s (72 k-points, 2 steps) on 16 vCPUs (AMD EPYC), summing to 1.9 min.", "r²SCAN+rVV10 single point with band energies, 2 runs (70 atoms, 16 k-points): 19 s (bands at 20 k-points) and 29 s (bands at 56 k-points) on 16 vCPUs (AMD EPYC).", "Together these used 57 vCPU-minutes."]}}